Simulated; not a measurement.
{"material": "amorphous Hf₅₅Ti₄₅ oxide", "nominal_atomic_percent": {"Hf": 18.33, "O": 66.67, "Ti": 15.0}, "how_its_cells_were_made": "The learned potential PET-MAD-S 1.6 cooled 6 melts of about 100 atoms (starting temperature 3800 to 4400 K) at 84 to 96 K/ps, with its pressure corrected to DFT's, to 45% of their starting temperature, and then to 300 K in a few ps. VASP, in r²SCAN+rVV10 without spin, then relaxed each glass's atoms and volume at 0 K. Springs kept the hot anions from pairing. So fast a quench leaves more disorder than a real glass has, and the composition may really crystallise or unmix.", "cells": 6, "density": {"method": "The volume that VASP's r²SCAN+rVV10 gave after the learned potential's quench.", "known_error": "It was 4% from the measured density (root mean square) in 45 oxide glasses and dense films.", "g_per_cm3": 7.1}, "thermal_conductivity": {"method": "Calculated by the harmonic theory of Allen and Feldman, in r²SCAN+rVV10 without spin, by our plane-wave PAW DFT code. That relaxed each cell's atoms again at its volume, to 0.003 eV/Å, and found its force constants by perturbation theory, at 500 eV and Γ. They were interpolated to 4×4×4 wavevectors, with the long-ranged forces of the Born charges. A mode's diffusivity sums its couplings to the others by the heat flux, and we gave that sum's delta function a Gaussian's standard deviation of 1.2 meV, which is four spacings of the lower half of the modes. The modes have Bose–Einstein statistics, and the structure is frozen at every temperature. Anharmonicity, the long free paths of sound waves, any electrons' heat and a film's interfaces are left out.", "known_error": "It usually reads low, and it failed its check on films. For about 55 bulk oxide glasses at room temperature, it gave a median 0.8 of the measured value, and 0.65 to 1.1 for eight in ten. About a quarter of those were measured as diffusivities, which we multiplied by our own heat capacities. For 19 oxide and nitride films the median was 0.8 too, but that range was 0.5 to 1.6, and it predicted the changes between one laboratory's films no better than assuming none. In–Zn and In–Ga–Zn oxides read 0.45 to 0.75, and no oxide of Hf or Zr could be checked. Other temperatures are nearly unchecked, and the cold values can be much lower still, as Si₃N₄'s was at 100 K.", "numerical_tests": "In tests on three to fourteen oxide cells each, other k-points, a higher cutoff or HSE06 moved the value at 300 K by under 2%. Twice the atoms moved Al₂O₃'s by 2%, and SiO₂'s by −1 ± 8%. VASP's force constants, with our own sum, agreed within 3% in two cells.", "cautions": ["Some of these results are doubtful; see the notes after them."], "at_300_k_w_per_m_k": 0.896, "its_standard_error_over_the_cells": 0.02, "by_cell_at_300_k_w_per_m_k": {"1": 0.877, "2": 0.875, "3": 0.948, "4": 0.926, "5": 0.914, "6": 0.837}, "thermal_diffusivity_at_300_k_mm2_per_s": 0.345, "by_temperature_w_per_m_k": {"100 K": 0.407, "150 K": 0.584, "200 K": 0.722, "250 K": 0.823, "300 K": 0.896, "400 K": 0.99, "500 K": 1.04, "600 K": 1.08}, "notes_on_the_results": {"cautions": ["In cells 3 and 4, some interpolated modes away from Γ are imaginary, and are left out."]}}, "minimum_thermal_conductivity": {"method": "Cahill and Pohl's formula, for comparison, with the speeds of sound from Voigt's averages of VASP's r²SCAN+rVV10 elastic constants. For those a learned potential proposed how the ions follow a strain.", "known_error": "For about 75 oxides and nitrides, the value at 300 K was a median 1.0 times the measured one, and 0.7 to 1.6 for eight in ten. Such cells' Young's moduli average about a fifth under the measured ones, so the speeds are probably a tenth low.", "longitudinal_and_transverse_speeds_km_per_s": [5.07, 2.63], "at_300_k_w_per_m_k": 0.98, "at_high_temperature_w_per_m_k": 1.1}, "thermodynamics": {"method": "Our harmonic sums over the same r²SCAN+rVV10 modes of our DFT code, at constant volume.", "known_error": "They weren't checked against measurements. They leave out anharmonicity, expansion, the glass transition and the configurational entropy.", "heat_capacity_j_per_g_k": {"100 K": 0.144, "150 K": 0.222, "200 K": 0.284, "250 K": 0.331, "300 K": 0.366, "400 K": 0.411, "500 K": 0.436, "600 K": 0.452}, "vibrational_entropy_at_300_k_j_per_k_and_mole_of_atoms": 18.9, "zero_point_energy_mev_per_atom": 71.0}, "vibrations": {"method": "Our sums over the same harmonic r²SCAN+rVV10 modes and Allen–Feldman diffusivities of our DFT code, with the cells pooled. A participation ratio is 1 where all atoms share a mode's energy equally.", "known_error": "They weren't checked against measurements. In four cells of various glasses, VASP's wavenumbers agreed within about 5 cm⁻¹ (root mean square). So small a cell describes the lowest band poorly, and overstates a localised mode's participation ratio.", "columns": ["per cent of the modes", "their mean diffusivity in mm²/s", "per cent of the conductivity at 300 K", "their mean participation ratio at Γ", "per cent of the infrared intensity at Γ, by the Born charges of every cell"], "by_wavenumber_per_cm": {"0 to 50": [1.6, 0.891, 5.5, 0.13, 0.2], "50 to 100": [6.6, 0.487, 12.4, 0.21, 0.7], "100 to 150": [8.9, 0.373, 12.5, 0.26, 1.5], "150 to 200": [8.1, 0.341, 10.1, 0.35, 3.1], "200 to 250": [7.9, 0.307, 8.6, 0.4, 5.8], "250 to 300": [7.9, 0.324, 8.7, 0.4, 9.1], "300 to 350": [7.8, 0.326, 8.2, 0.41, 11.0], "350 to 400": [7.3, 0.314, 6.9, 0.4, 10.1], "400 to 450": [7.2, 0.3, 6.0, 0.38, 10.7], "450 to 500": [7.4, 0.301, 5.7, 0.37, 11.7], "500 to 550": [6.4, 0.282, 4.3, 0.33, 9.2], "550 to 600": [5.4, 0.286, 3.3, 0.28, 7.5], "600 to 650": [4.5, 0.295, 2.6, 0.29, 6.5], "650 to 700": [3.0, 0.297, 1.6, 0.29, 4.2], "700 to 750": [3.0, 0.335, 1.5, 0.31, 2.1], "750 to 800": [3.0, 0.274, 1.1, 0.24, 1.8], "800 to 850": [2.3, 0.198, 0.6, 0.17, 1.6], "850 to 900": [1.1, 0.189, 0.2, 0.09, 1.9], "900 to 950": [0.5, 0.225, 0.1, 0.06, 0.7], "950 to 1000": [0.2, 0.161, 0.0, 0.03, 0.5]}}, "dielectric_response": {"method": "Perturbation theory in r²SCAN+rVV10 by our DFT code, on a shifted 2×2×2 mesh, with the ions' part from the harmonic modes at Γ. One soft mode can dominate that part in a cell, so these are medians over every cell.", "known_error": "These weren't themselves checked against measurements. In 356 oxide cells both constants were a median 2% above those of a method in VASP, whose static constant erred by about 25% against measured oxides. That one was 1.6 to 1.8 times too high for five of nine films with much La or Zr, and only 0.4 to 0.6 of the four highest measured constants, those of Nb₂O₅, SrTa₂O₆, LaLuO₃ and a bismuth borate.", "electronic_dielectric_constant": 4.84, "static_dielectric_constant": 24.1, "mean_born_charges_e": {"Hf": 5.24, "O": -2.56, "Ti": 4.99}}, "run_times": ["r²SCAN+rVV10 relaxation, perturbation theory with a field and Allen–Feldman sums in our DFT code, 6 runs (99 to 102 atoms): 642 to 825 s each on 16 vCPUs (AMD EPYC)."]}